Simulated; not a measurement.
{"formula": "Sn3GeTe4", "space_group": "R3m", "property": "refractive index and optical absorption", "method": {"name": "r²SCAN+rVV10 by independent particles, moved to HSE06's gap, without excitons, local fields, phonons or spin–orbit coupling", "program": "dft", "known_error": "In our test on PbTe, whose gap spin–orbit coupling nearly closes, this method falsely made it a solar cell of 28% efficiency."}, "notes": ["If p, d or f levels of Te form a band edge, spin–orbit coupling mixes them, which can brighten a weak or forbidden transition, though not one that parity forbids.", "Coordinates of k are in the reciprocal axes of the conventional cell.", "The remaining notes are on the crystal's structure and ground state.", "The ground state's two gaps alone don't show whether spin–orbit coupling has inverted the bands.", "With spin–orbit coupling a gap in r²SCAN+rVV10 is usually too narrow, unless the bands are inverted, so it needn't be nearer the real one than the gap without."], "caution": "Some of these results are doubtful; see the notes after them.", "values": {"refractive_index_at_long_wavelengths": 6.15, "electronic_permittivity": 37.8, "refractive_index_at_589_nm": 4.43, "refractive_index_at_589_nm_by_polarisation": {"across c": 4.25, "along c": 4.8}, "birefringence_at_long_wavelengths": 0.178, "birefringence_at_589_nm": 0.55, "abbe_number": null, "onset_of_direct_absorption_at_1_per_μm_eV": 0.53, "onset_above_band_gap_eV": 0.2, "onset_of_direct_absorption_at_10_per_μm_eV": 0.95, "direct_absorption_at_589_nm_per_μm": 130, "efficiency_of_an_ideal_solar_cell_0.5_μm_thick_by_direct_absorption_percent": 6.2}, "structure": {"cell": {"a": 8.819, "c": 11.111}, "sites": [["Sn", "9b", 0.1669, 0.8331, 0], ["Ge", "3a", 0, 0, 0.6442], ["Te", "3a", 0, 0, 0.1822], ["Te", "9b", 0.1613, 0.8387, 0.518]], "relaxed_in": "r²SCAN+rVV10", "starting_structure": "an ordered model of a disordered alloy, made by putting other elements into a structure from the Materials Project or the Crystallography Open Database and relaxing it with the learned potential PET-OMat"}, "ground_state": {"method": "r²SCAN+rVV10", "program": "dft", "energy_above_hull_meV_per_atom": 19, "magnetic_order": "none"}, "notes_on_the_results": {"notes": ["Spin–orbit coupling takes much of HSE06's gap, so this spectrum, which lacks it, may be far from the real one.", "Every transition is moved up by 0.09 eV, which makes the least direct gap 0.33 eV, as in HSE06. That is also its band gap.", "The transition across r²SCAN+rVV10's least direct gap, at the zone-boundary point k = (0, 0, 1.5), is weak: its Kane energy 2|p|²/m is 0.48 eV, as a mean over polarisations (0.72 across c and 0.00 along c). That is summed over the 2 transitions within about 0.03 eV of the lowest. The first transition at that point whose mean Kane energy is 1 eV or more lies 0.23 eV higher.", "The polarisations' onsets lie close together: their spread, from where one reaches 1 per μm to where all do, is 0.04 eV.", "Up to 7 eV, the mean ε₂, smoothed, has peaks of 59 at 1.9 eV and 5.7 at 6.0 eV.", "Light of 589 nm lies above the direct gap, so the index there is the real part of a complex one, which we haven't tested and which can change fast with the wavelength. The mean index doesn't rise from 656 nm to 486, where it is 6.01 and 2.62, so it has no Abbe number.", "Sunlight (AM1.5G) offers 68.3 mA/cm² above the band gap of 0.33 eV, of which a film 500 nm thick on a mirror, with no reflection at its front, absorbs 65.5. With only the radiative loss of a perfect absorber with that gap, a film's efficiency would be 6.2%.", "Spin–orbit coupling, which is left out, narrows the least direct gap by 0.15 eV, and may move the onsets by as much. A solar cell's efficiency could be far from this one.", "Spin–orbit coupling may invert these bands, which would make this spectrum's edge false.", "The onsets share the error of HSE06's gap. In our tests on 27 semiconductors to which it gave under 1 eV, HSE06 missed the measured gap by 0.2 eV on average.", "The remaining notes are on the crystal's structure and ground state.", "In r²SCAN+rVV10, a gap as narrow as this crystal's is often half the real one, or less."]}, "run_times": {"this_property": ["HSE06 single point with band energies, 3 runs (8 atoms, 54 k-points): from 27 s (bands at 3 k-points) to 33 s (bands at 2 k-points) on 16 vCPUs (AMD EPYC), summing to 87 s.", "r²SCAN+rVV10 single point with independent-particle optics, 2 runs (8 atoms, 128 k-points): 16 s (1 k-point for the optics, 12 empty bands) and 42 min (44 empty bands) on 4 vCPUs (AMD EPYC).", "Together these used 3.2 vCPU-hours."]}}